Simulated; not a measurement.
{"formula": "C19H12BrN", "space_group": "P-1", "property": "electric field gradients and quadrupole couplings", "method": {"name": "r²SCAN+rVV10", "program": "dft", "known_error": "In our tests on 74 crystals, 83 quadrupole couplings of various elements lay typically 10% from the measured ones, and within 25% four times in five, though small ones can be far off."}, "notes": ["The gradients are for atoms at rest. Vzz is the tensor's principal value of largest size. A coupling is the size of eQVzz/h, for the isotope's tabulated quadrupole moment Q (Stone, IAEA, INDC(NDS)-0833, 2021). A site's number counts its element's sites in the structure's order.", "Our tests had no ²H, and no ¹⁴N in a molecule. Where water or a CH₃, NH₃ or NH₄ group turns, a measured coupling is an average, and can be far smaller.", "The remaining notes are on the crystal's structure and ground state.", "In a crystal of molecules, the gap in r²SCAN+rVV10 was typically 35 to 45% narrower than by G₀W₀ in our tests."], "caution": "Some of these results are doubtful; see the notes after them.", "structure": {"cell": {"a": 3.89, "b": 11.519, "c": 15.213, "alpha": 105.97, "beta": 94.25, "gamma": 90.3}, "sites": [["C", "2i", 0.0089, 0.1736, 0.3664], ["C", "2i", 0.0185, 0.355, 0.3106], ["C", "2i", 0.0649, 0.7028, 0.6217], ["C", "2i", 0.0705, 0.881, 0.5653], ["C", "2i", 0.1643, 0.108, 0.2845], ["C", "2i", 0.1654, 0.2935, 0.2337], ["C", "2i", 0.2189, 0.6386, 0.5425], ["C", "2i", 0.2182, 0.8159, 0.4878], ["C", "2i", 0.2405, 0.169, 0.2187], ["C", "2i", 0.2877, 0.3403, 0.7339], ["C", "2i", 0.2935, 0.6938, 0.4764], ["C", "2i", 0.3491, 0.7029, 0.116], ["C", "2i", 0.3689, 0.9291, 0.1974], ["C", "2i", 0.3745, 0.2237, 0.7334], ["C", "2i", 0.3958, 0.1028, 0.1406], ["C", "2i", 0.391, 0.4364, 0.8093], ["C", "2i", 0.4223, 0.5851, 0.1156], ["C", "2i", 0.4443, 0.8013, 0.1911], ["C", "2i", 0.4584, 0.9825, 0.129], ["H", "2i", 0.0124, 0.9753, 0.5751], ["H", "2i", 0.0369, 0.5499, 0.6773], ["H", "2i", 0.1348, 0.3551, 0.6756], ["H", "2i", 0.2308, 0.3383, 0.1828], ["H", "2i", 0.2773, 0.5445, 0.5348], ["H", "2i", 0.2794, 0.8587, 0.4354], ["H", "2i", 0.2929, 0.1479, 0.6755], ["H", "2i", 0.3335, 0.5107, 0.0574], ["H", "2i", 0.3245, 0.5281, 0.8109], ["H", "2i", 0.4144, 0.6436, 0.4159], ["H", "2i", 0.4135, 0.0698, 0.9292], ["H", "2i", 0.4706, 0.1482, 0.0909], ["N", "2i", 0.2322, 0.9905, 0.2732], ["Br", "2i", 0.1053, 0.7234, 0.0076]], "relaxed_in": "r²SCAN+rVV10", "starting_structure": "a measured one from the Crystallography Open Database"}, "values": {"sites": {"C1": {"Vzz_1e21_V_per_m2": 2.6, "asymmetry": 0.2}, "C2": {"Vzz_1e21_V_per_m2": 2.76, "asymmetry": 0.4}, "C3": {"Vzz_1e21_V_per_m2": 2.86, "asymmetry": 0.11}, "C4": {"Vzz_1e21_V_per_m2": 3.06, "asymmetry": 0.16}, "C5": {"Vzz_1e21_V_per_m2": 2.49, "asymmetry": 0.63}, "C6": {"Vzz_1e21_V_per_m2": 2.59, "asymmetry": 0.45}, "C7": {"Vzz_1e21_V_per_m2": 2.75, "asymmetry": 0.3}, "C8": {"Vzz_1e21_V_per_m2": 2.97, "asymmetry": 0.15}, "C9": {"Vzz_1e21_V_per_m2": 2.76, "asymmetry": 0.08}, "C10": {"Vzz_1e21_V_per_m2": 2.87, "asymmetry": 0.13}, "C11": {"Vzz_1e21_V_per_m2": 2.96, "asymmetry": 0.18}, "C12": {"Vzz_1e21_V_per_m2": -3.39, "asymmetry": 0.88}, "C13": {"Vzz_1e21_V_per_m2": 2.55, "asymmetry": 0.39}, "C14": {"Vzz_1e21_V_per_m2": 3.06, "asymmetry": 0.25}, "C15": {"Vzz_1e21_V_per_m2": 3.41, "asymmetry": 0.21}, "C16": {"Vzz_1e21_V_per_m2": 2.97, "asymmetry": 0.14}, "C17": {"Vzz_1e21_V_per_m2": 2.52, "asymmetry": 0.3}, "C18": {"Vzz_1e21_V_per_m2": 2.15, "asymmetry": 0.28}, "C19": {"Vzz_1e21_V_per_m2": 2.72, "asymmetry": 0.22}, "H1": {"Vzz_1e21_V_per_m2": 2.92, "asymmetry": 0.04, "isotope": "2H", "quadrupole_coupling_size_MHz": 0.202, "highest_NQR_line_MHz": 0.153}, "H2": {"Vzz_1e21_V_per_m2": 2.9, "asymmetry": 0.07, "isotope": "2H", "quadrupole_coupling_size_MHz": 0.2, "highest_NQR_line_MHz": 0.154}, "H3": {"Vzz_1e21_V_per_m2": 2.88, "asymmetry": 0.06, "isotope": "2H", "quadrupole_coupling_size_MHz": 0.199, "highest_NQR_line_MHz": 0.152}, "H4": {"Vzz_1e21_V_per_m2": 2.87, "asymmetry": 0.07, "isotope": "2H", "quadrupole_coupling_size_MHz": 0.199, "highest_NQR_line_MHz": 0.152}, "H5": {"Vzz_1e21_V_per_m2": 2.87, "asymmetry": 0.07, "isotope": "2H", "quadrupole_coupling_size_MHz": 0.198, "highest_NQR_line_MHz": 0.152}, "H6": {"Vzz_1e21_V_per_m2": 2.84, "asymmetry": 0.06, "isotope": "2H", "quadrupole_coupling_size_MHz": 0.196, "highest_NQR_line_MHz": 0.15}, "H7": {"Vzz_1e21_V_per_m2": 2.88, "asymmetry": 0.07, "isotope": "2H", "quadrupole_coupling_size_MHz": 0.199, "highest_NQR_line_MHz": 0.153}, "H8": {"Vzz_1e21_V_per_m2": 2.86, "asymmetry": 0.07, "isotope": "2H", "quadrupole_coupling_size_MHz": 0.198, "highest_NQR_line_MHz": 0.152}, "H9": {"Vzz_1e21_V_per_m2": 2.88, "asymmetry": 0.06, "isotope": "2H", "quadrupole_coupling_size_MHz": 0.199, "highest_NQR_line_MHz": 0.152}, "H10": {"Vzz_1e21_V_per_m2": 2.89, "asymmetry": 0.06, "isotope": "2H", "quadrupole_coupling_size_MHz": 0.199, "highest_NQR_line_MHz": 0.152}, "H11": {"Vzz_1e21_V_per_m2": 2.9, "asymmetry": 0.07, "isotope": "2H", "quadrupole_coupling_size_MHz": 0.2, "highest_NQR_line_MHz": 0.153}, "H12": {"Vzz_1e21_V_per_m2": 2.82, "asymmetry": 0.06, "isotope": "2H", "quadrupole_coupling_size_MHz": 0.195, "highest_NQR_line_MHz": 0.149}, "N": {"Vzz_1e21_V_per_m2": -9.61, "asymmetry": 0.2, "isotope": "14N", "quadrupole_coupling_size_MHz": 4.75, "highest_NQR_line_MHz": 3.8}, "Br": {"Vzz_1e21_V_per_m2": 72.6, "asymmetry": 0.09, "Vzz_axis": "towards a neighbouring C", "isotope": "79Br", "quadrupole_coupling_size_MHz": 542, "highest_NQR_line_MHz": 271}}}, "ground_state": {"method": "r²SCAN+rVV10", "program": "dft", "energy_above_hull_meV_per_atom": 218, "magnetic_order": "none"}, "notes_on_the_results": {"notes": ["By Löwdin's projections, Br's p orbital along the axis of Vzz holds 1.22 electrons, and the two across it 1.94 each on average. These counts move charge from anions to cations, so they compare only between sites with like neighbours, and to about 0.03 electron. In our tests such counts followed large changes of a gradient, but not always those of about 10%.", "Where the asymmetry is near 1, Vzz's sign and axis say little."]}, "run_times": {"this_property": ["r²SCAN+rVV10 single point with electric field gradients (66 atoms, 72 k-points): 37 s on 16 vCPUs (Intel Xeon).", "r²SCAN+rVV10 single point (66 atoms, 72 k-points): 65 s on 16 vCPUs (Intel Xeon).", "Together these used 27 vCPU-minutes."]}}